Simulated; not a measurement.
{"formula": "ZnH2C4O4", "space_group": "C2/c", "property": "electric field gradients and quadrupole couplings", "method": {"name": "r²SCAN", "program": "dft", "known_error": "In our tests on 74 crystals, 83 quadrupole couplings of various elements lay typically 10% from the measured ones, and within 25% four times in five, though small ones can be far off."}, "notes": ["The gradients are for atoms at rest. Vzz is the tensor's principal value of largest size. A coupling is the size of eQVzz/h, for the isotope's tabulated quadrupole moment Q (Stone, IAEA, INDC(NDS)-0833, 2021). A site's number counts its element's sites in the structure's order.", "Our tests had no ²H. Where water or a CH₃, NH₃ or NH₄ group turns, a measured coupling is an average, and can be far smaller.", "The remaining notes are on the crystal's structure and ground state.", "The gap in r²SCAN is typically 20 to 30% too narrow, by our tests."], "caution": "Some of these results are doubtful; see the notes after them.", "structure": {"cell": {"a": 8.241, "b": 5.296, "c": 11.351, "beta": 104.6}, "sites": [["Zn", "4e", 0, 0.1531, 0.25], ["H", "8f", 0.0827, 0.3042, 0.031], ["C", "8f", 0.2007, 0.2109, 0.0348], ["C", "8f", 0.2486, 0.0019, 0.6216], ["O", "8f", 0.1193, 0.3775, 0.3791], ["O", "8f", 0.1569, 0.0577, 0.6922]], "relaxed_in": "r²SCAN", "starting_structure": "a measured one from the Crystallography Open Database"}, "values": {"sites": {"Zn": {"Vzz_1e21_V_per_m2": -0.96, "asymmetry": 0.5, "Vzz_axis": "along a", "isotope": "67Zn", "quadrupole_coupling_size_MHz": 2.83, "highest_NQR_line_MHz": 0.813}, "H": {"Vzz_1e21_V_per_m2": 2.74, "asymmetry": 0.05, "isotope": "2H", "quadrupole_coupling_size_MHz": 0.19, "highest_NQR_line_MHz": 0.145}, "C1": {"Vzz_1e21_V_per_m2": 3.53, "asymmetry": 0.55}, "C2": {"Vzz_1e21_V_per_m2": 3.74, "asymmetry": 0.48}, "O1": {"Vzz_1e21_V_per_m2": -11.1, "asymmetry": 0.97, "isotope": "17O", "quadrupole_coupling_size_MHz": 6.86, "highest_NQR_line_MHz": 1.82}, "O2": {"Vzz_1e21_V_per_m2": -12.0, "asymmetry": 0.86, "isotope": "17O", "quadrupole_coupling_size_MHz": 7.41, "highest_NQR_line_MHz": 2.0}}}, "ground_state": {"method": "r²SCAN", "program": "dft", "energy_above_hull_meV_per_atom": 189, "magnetic_order": "none"}, "notes_on_the_results": {"notes": ["Where the asymmetry is near 1, Vzz's sign and axis say little."]}, "run_times": {"this_property": ["r²SCAN single point with electric field gradients (22 atoms, 180 k-points): 5 s on 16 vCPUs (AMD EPYC)."]}}